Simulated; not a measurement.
{"series": "Cl replaced by F, on Si(111), with one Cl on each top Si atom", "what_changes": "the coverage", "about": "These values are gathered from the members' own records, and the series may have further members that aren't given here. A pair of members is compared in the methods that have both. The methods disagree on it if two put it in opposite orders, each by more than any stated margin, and it's otherwise too close to tell if one is within that margin. Signs are counted likewise. A percentage is null where the mean size is within the margin. Agreement between methods doesn't show that they're right.", "quantities": [{"quantity": "the mean energy of Cl(surface) + HF(g) → F(surface) + HCl(g), in eV", "methods_and_checks": ["r²SCAN+rVV10, on the lowest structures that a search on learned potentials and DFT's relaxations found. A mean or a change counts from the starting surface. RPBE, rev-vdW-DF2 and HSE06 are single points on the r²SCAN+rVV10 structures and lattice, and of those only rev-vdW-DF2 has dispersion. The cell keeps the untreated lattice, so a modified layer can be strained. Energies have no zero-point, thermal or spin–orbit terms, and none is a barrier. Against measurements, r²SCAN+rVV10 overbound atoms on metals by a mean 12% of their bonds (28% for halogens), where RPBE erred by 5%, and its shifts of levels were off by 38%. Both missed our marks. No binding energy was checked on a semiconductor."], "members": [{"member": "0.9 per nm², or 1/9 for each (1×1) cell of the unreconstructed face", "note": "The added atoms lie on the surface, and break none of its back bonds.", "r²SCAN+rVV10": -0.18, "RPBE": -0.34, "rev-vdW-DF2": -0.14, "HSE06": -0.24}, {"member": "2.6 per nm², or 1/3 for each (1×1) cell of the unreconstructed face", "note": "The added atoms lie on the surface, and break none of its back bonds.", "r²SCAN+rVV10": -0.18, "RPBE": -0.33, "rev-vdW-DF2": -0.14, "HSE06": -0.23}, {"member": "5.2 per nm², or 2/3 for each (1×1) cell of the unreconstructed face", "note": "The added atoms lie on the surface, and break none of its back bonds.", "r²SCAN+rVV10": -0.17, "RPBE": -0.3, "rev-vdW-DF2": -0.13, "HSE06": -0.22}, {"member": "7.8 per nm², or 1 for each (1×1) cell of the unreconstructed face", "note": "The added atoms lie on the surface, and break none of its back bonds.", "r²SCAN+rVV10": -0.16, "RPBE": -0.27, "rev-vdW-DF2": -0.12, "HSE06": -0.2}], "agreement": {"margin": 0.03, "all methods": {"on_each_member's_sign": {"agree": 4, "disagree": 0}, "on_each_pair's_order": {"agree": 0, "disagree": 0, "too_close_to_tell": 6}}, "RPBE against r²SCAN+rVV10": {"on_each_member's_sign": {"agree": 4, "disagree": 0}, "on_each_pair's_order": {"agree": 0, "disagree": 0, "too_close_to_tell": 6}, "mean_difference": -0.138, "mean_absolute_difference_as_percent_of_the_mean_size": 79.7, "mean_absolute_difference_in_changes_between_members_as_percent_of_their_mean_size": null}, "rev-vdW-DF2 against r²SCAN+rVV10": {"on_each_member's_sign": {"agree": 4, "disagree": 0}, "on_each_pair's_order": {"agree": 0, "disagree": 0, "too_close_to_tell": 6}, "mean_difference": 0.04, "mean_absolute_difference_as_percent_of_the_mean_size": 23.2, "mean_absolute_difference_in_changes_between_members_as_percent_of_their_mean_size": null}, "HSE06 against r²SCAN+rVV10": {"on_each_member's_sign": {"agree": 4, "disagree": 0}, "on_each_pair's_order": {"agree": 0, "disagree": 0, "too_close_to_tell": 6}, "mean_difference": -0.05, "mean_absolute_difference_as_percent_of_the_mean_size": 29.0, "mean_absolute_difference_in_changes_between_members_as_percent_of_their_mean_size": null}}}, {"quantity": "the rise of the vacuum level over the slab's inside, in eV", "methods_and_checks": ["r²SCAN+rVV10, on the lowest structures that a search on learned potentials and DFT's relaxations found. A mean or a change counts from the starting surface. RPBE, rev-vdW-DF2 and HSE06 are single points on the r²SCAN+rVV10 structures and lattice, and of those only rev-vdW-DF2 has dispersion. The cell keeps the untreated lattice, so a modified layer can be strained. Energies have no zero-point, thermal or spin–orbit terms, and none is a barrier. Against measurements, r²SCAN+rVV10 overbound atoms on metals by a mean 12% of their bonds (28% for halogens), where RPBE erred by 5%, and its shifts of levels were off by 38%. Both missed our marks. No binding energy was checked on a semiconductor."], "members": [{"member": "0.9 per nm², or 1/9 for each (1×1) cell of the unreconstructed face", "r²SCAN+rVV10": 0.07, "RPBE": 0.07, "rev-vdW-DF2": 0.07, "HSE06": 0.07}, {"member": "2.6 per nm², or 1/3 for each (1×1) cell of the unreconstructed face", "r²SCAN+rVV10": 0.21, "RPBE": 0.21, "rev-vdW-DF2": 0.21, "HSE06": 0.22}, {"member": "5.2 per nm², or 2/3 for each (1×1) cell of the unreconstructed face", "r²SCAN+rVV10": 0.46, "RPBE": 0.46, "rev-vdW-DF2": 0.47, "HSE06": 0.5}, {"member": "7.8 per nm², or 1 for each (1×1) cell of the unreconstructed face", "r²SCAN+rVV10": 0.8, "RPBE": 0.77, "rev-vdW-DF2": 0.8, "HSE06": 0.84}], "agreement": {"margin": 0.03, "all methods": {"on_each_member's_sign": {"agree": 4, "disagree": 0}, "on_each_pair's_order": {"agree": 6, "disagree": 0}}, "RPBE against r²SCAN+rVV10": {"on_each_member's_sign": {"agree": 4, "disagree": 0}, "on_each_pair's_order": {"agree": 6, "disagree": 0}, "mean_difference": -0.0075, "mean_absolute_difference_as_percent_of_the_mean_size": 1.9, "mean_absolute_difference_in_changes_between_members_as_percent_of_their_mean_size": 3.7}, "rev-vdW-DF2 against r²SCAN+rVV10": {"on_each_member's_sign": {"agree": 4, "disagree": 0}, "on_each_pair's_order": {"agree": 6, "disagree": 0}, "mean_difference": 0.0025, "mean_absolute_difference_as_percent_of_the_mean_size": 0.6, "mean_absolute_difference_in_changes_between_members_as_percent_of_their_mean_size": 1.2}, "HSE06 against r²SCAN+rVV10": {"on_each_member's_sign": {"agree": 4, "disagree": 0}, "on_each_pair's_order": {"agree": 6, "disagree": 0}, "mean_difference": 0.0225, "mean_absolute_difference_as_percent_of_the_mean_size": 5.8, "mean_absolute_difference_in_changes_between_members_as_percent_of_their_mean_size": 6.1}}}, {"quantity": "the energy to take off SiF(g), in eV", "methods_and_checks": ["r²SCAN+rVV10. Each value is one local removal from the lowest structure that a search found, with ligands from within 5 Å. What stays behind was only relaxed, so a value is an upper bound, and can jump by several eV between members with the atom that was within reach and how well its hole heals. All the methods share those structures, so their agreement doesn't make such a jump a trend in etching. None has been checked against a measurement. RPBE, rev-vdW-DF2 and HSE06 are single points on the r²SCAN+rVV10 structures and lattice, and of those only rev-vdW-DF2 has dispersion. The cell keeps the untreated lattice, so a modified layer can be strained. Energies have no zero-point, thermal or spin–orbit terms, and none is a barrier."], "members": [{"member": "0.9 per nm², or 1/9 for each (1×1) cell of the unreconstructed face", "note": "Bonds cut: 3 Si–Si. It had 1 of its 1 ligand already. Its own record lists a doubt.", "r²SCAN+rVV10": 6.23, "RPBE": 5.04, "rev-vdW-DF2": 5.57, "HSE06": 6.11}, {"member": "2.6 per nm², or 1/3 for each (1×1) cell of the unreconstructed face", "note": "Bonds cut: 3 Si–Si. It had 1 of its 1 ligand already. Its own record lists a doubt.", "r²SCAN+rVV10": 6.22, "RPBE": 5.04, "rev-vdW-DF2": 5.56, "HSE06": 6.11}, {"member": "5.2 per nm², or 2/3 for each (1×1) cell of the unreconstructed face", "note": "Bonds cut: 3 Si–Si. It had 1 of its 1 ligand already. Its own record lists a doubt.", "r²SCAN+rVV10": 6.16, "RPBE": 5.01, "rev-vdW-DF2": 5.5, "HSE06": 6.07}, {"member": "7.8 per nm², or 1 for each (1×1) cell of the unreconstructed face", "note": "Bonds cut: 3 Si–Si. It had 1 of its 1 ligand already. Its own record lists a doubt.", "r²SCAN+rVV10": 6.09, "RPBE": 4.97, "rev-vdW-DF2": 5.43, "HSE06": 6.03}], "agreement": {"margin": 0.03, "all methods": {"on_each_member's_sign": {"agree": 4, "disagree": 0}, "on_each_pair's_order": {"agree": 3, "disagree": 0, "too_close_to_tell": 3}}, "RPBE against r²SCAN+rVV10": {"on_each_member's_sign": {"agree": 4, "disagree": 0}, "on_each_pair's_order": {"agree": 3, "disagree": 0, "too_close_to_tell": 3}, "mean_difference": -1.16, "mean_absolute_difference_as_percent_of_the_mean_size": 18.8, "mean_absolute_difference_in_changes_between_members_as_percent_of_their_mean_size": 50.0}, "rev-vdW-DF2 against r²SCAN+rVV10": {"on_each_member's_sign": {"agree": 4, "disagree": 0}, "on_each_pair's_order": {"agree": 5, "disagree": 0, "too_close_to_tell": 1}, "mean_difference": -0.66, "mean_absolute_difference_as_percent_of_the_mean_size": 10.7, "mean_absolute_difference_in_changes_between_members_as_percent_of_their_mean_size": 0.0}, "HSE06 against r²SCAN+rVV10": {"on_each_member's_sign": {"agree": 4, "disagree": 0}, "on_each_pair's_order": {"agree": 5, "disagree": 0, "too_close_to_tell": 1}, "mean_difference": -0.095, "mean_absolute_difference_as_percent_of_the_mean_size": 1.5, "mean_absolute_difference_in_changes_between_members_as_percent_of_their_mean_size": 41.7}}}, {"quantity": "the energy to take off SiF₂(g), in eV", "methods_and_checks": ["r²SCAN+rVV10. Each value is one local removal from the lowest structure that a search found, with ligands from within 5 Å. What stays behind was only relaxed, so a value is an upper bound, and can jump by several eV between members with the atom that was within reach and how well its hole heals. All the methods share those structures, so their agreement doesn't make such a jump a trend in etching. None has been checked against a measurement. RPBE, rev-vdW-DF2 and HSE06 are single points on the r²SCAN+rVV10 structures and lattice, and of those only rev-vdW-DF2 has dispersion. The cell keeps the untreated lattice, so a modified layer can be strained. Energies have no zero-point, thermal or spin–orbit terms, and none is a barrier."], "members": [{"member": "2.6 per nm², or 1/3 for each (1×1) cell of the unreconstructed face", "note": "Bonds cut: 2 Si–F, 3 Si–Si and 1 Si–Cl. It had none of its 2 ligands, and took 2 from other atoms.", "r²SCAN+rVV10": 5.7, "RPBE": 4.48, "rev-vdW-DF2": 4.84, "HSE06": 5.4}, {"member": "5.2 per nm², or 2/3 for each (1×1) cell of the unreconstructed face", "note": "Bonds cut: 1 Si–F and 3 Si–Si. It had 1 of its 2 ligands, and took 1 from other atoms. Its own record lists a doubt.", "r²SCAN+rVV10": 5.27, "RPBE": 3.96, "rev-vdW-DF2": 4.44, "HSE06": 5.14}, {"member": "7.8 per nm², or 1 for each (1×1) cell of the unreconstructed face", "note": "Bonds cut: 3 Si–Si and 1 Si–F. It had 1 of its 2 ligands, and took 1 from other atoms. Its own record lists a doubt.", "r²SCAN+rVV10": 5.18, "RPBE": 3.93, "rev-vdW-DF2": 4.36, "HSE06": 5.09}], "agreement": {"margin": 0.03, "all methods": {"on_each_member's_sign": {"agree": 3, "disagree": 0}, "on_each_pair's_order": {"agree": 2, "disagree": 0, "too_close_to_tell": 1}}, "RPBE against r²SCAN+rVV10": {"on_each_member's_sign": {"agree": 3, "disagree": 0}, "on_each_pair's_order": {"agree": 2, "disagree": 0, "too_close_to_tell": 1}, "mean_difference": -1.26, "mean_absolute_difference_as_percent_of_the_mean_size": 23.4, "mean_absolute_difference_in_changes_between_members_as_percent_of_their_mean_size": 17.3}, "rev-vdW-DF2 against r²SCAN+rVV10": {"on_each_member's_sign": {"agree": 3, "disagree": 0}, "on_each_pair's_order": {"agree": 3, "disagree": 0}, "mean_difference": -0.837, "mean_absolute_difference_as_percent_of_the_mean_size": 15.5, "mean_absolute_difference_in_changes_between_members_as_percent_of_their_mean_size": 7.7}, "HSE06 against r²SCAN+rVV10": {"on_each_member's_sign": {"agree": 3, "disagree": 0}, "on_each_pair's_order": {"agree": 3, "disagree": 0}, "mean_difference": -0.173, "mean_absolute_difference_as_percent_of_the_mean_size": 3.2, "mean_absolute_difference_in_changes_between_members_as_percent_of_their_mean_size": 40.4}}}, {"quantity": "the energy to take off SiF₄(g), in eV", "methods_and_checks": ["r²SCAN+rVV10. Each value is one local removal from the lowest structure that a search found, with ligands from within 5 Å. What stays behind was only relaxed, so a value is an upper bound, and can jump by several eV between members with the atom that was within reach and how well its hole heals. All the methods share those structures, so their agreement doesn't make such a jump a trend in etching. None has been checked against a measurement. RPBE, rev-vdW-DF2 and HSE06 are single points on the r²SCAN+rVV10 structures and lattice, and of those only rev-vdW-DF2 has dispersion. The cell keeps the untreated lattice, so a modified layer can be strained. Energies have no zero-point, thermal or spin–orbit terms, and none is a barrier."], "members": [{"member": "5.2 per nm², or 2/3 for each (1×1) cell of the unreconstructed face", "note": "Bonds cut: 3 Si–Si and 3 Si–F. It had 1 of its 4 ligands, and took 3 from other atoms. Its own record lists a doubt.", "r²SCAN+rVV10": 4.87, "RPBE": 4.02, "rev-vdW-DF2": 4.67, "HSE06": 4.91}, {"member": "7.8 per nm², or 1 for each (1×1) cell of the unreconstructed face", "note": "Bonds cut: 3 Si–Si and 3 Si–F. It had 1 of its 4 ligands, and took 3 from other atoms. Its own record lists a doubt.", "r²SCAN+rVV10": 4.76, "RPBE": 3.88, "rev-vdW-DF2": 4.44, "HSE06": 4.84}], "agreement": {"margin": 0.03, "all methods": {"on_each_member's_sign": {"agree": 2, "disagree": 0}, "on_each_pair's_order": {"agree": 1, "disagree": 0}}, "RPBE against r²SCAN+rVV10": {"on_each_member's_sign": {"agree": 2, "disagree": 0}, "on_each_pair's_order": {"agree": 1, "disagree": 0}, "mean_difference": -0.865, "mean_absolute_difference_as_percent_of_the_mean_size": 18.0, "mean_absolute_difference_in_changes_between_members_as_percent_of_their_mean_size": 27.3}, "rev-vdW-DF2 against r²SCAN+rVV10": {"on_each_member's_sign": {"agree": 2, "disagree": 0}, "on_each_pair's_order": {"agree": 1, "disagree": 0}, "mean_difference": -0.26, "mean_absolute_difference_as_percent_of_the_mean_size": 5.4, "mean_absolute_difference_in_changes_between_members_as_percent_of_their_mean_size": 109.1}, "HSE06 against r²SCAN+rVV10": {"on_each_member's_sign": {"agree": 2, "disagree": 0}, "on_each_pair's_order": {"agree": 1, "disagree": 0}, "mean_difference": 0.06, "mean_absolute_difference_as_percent_of_the_mean_size": 1.2, "mean_absolute_difference_in_changes_between_members_as_percent_of_their_mean_size": 36.4}}}]}